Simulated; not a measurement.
{"formula": "LiCa3OsO6", "space_group": "R-3c", "property": "relaxed structure and ground state", "method": {"name": "PBE+D3", "program": "dft", "in_general": "The crystal is relaxed with density functional theory in a plane-wave PAW code, using PBE+D3, with spin. That is PBE, a GGA functional, with the D3(BJ) correction for dispersion forces. DFT starts from a learned potential's guess (PET-MAD or PET-OMat) where that lies near the starting structure, and from the starting structure too where the guess goes far. A few collinear magnetic orders are tried wherever a moment survives, and the relaxation keeps the starting symmetry unless such an order lowers it. All this is at 0 K, for perfectly ordered crystals, without zero-point energy, spin–orbit coupling or a Hubbard U."}, "values": {"volume_Å3_per_atom": 11.99, "density_g_per_cm3": 5.21, "formation_energy_eV_per_atom": -2.374, "band_gap_eV": 0.81, "least_direct_gap_eV": 0.81, "magnetic_order": "antiferromagnetic", "net_spin_moment_μB_per_formula_unit": 0.0, "largest_atomic_spin_moment_μB": 1.21}, "structure": {"cell": {"a": 9.236, "c": 10.711}, "sites": [["Li", "6a", 0, 0, 0.25], ["Ca", "18e", 0.3555, 0, 0.25], ["Os", "6b", 0, 0, 0], ["O", "36f", 0.0277, 0.1848, 0.3925]], "relaxed_in": "PBE+D3", "starting_structure": "a measured one from the Crystallography Open Database", "before_relaxation": {"space_group": "R-3c", "cell": {"a": 9.274, "c": 10.78}, "sites": [["Li", "6a", 0, 0, 0.25], ["Ca", "18e", 0.3543, 0, 0.25], ["Os", "6b", 0, 0, 0], ["O", "36f", 0.0277, 0.1835, 0.3943]]}}, "measured": ["Measured at 290 K: a = 9.274 Å and c = 10.780 Å (Shi et al., Journal of the American Chemical Society, 2010; COD 4102563). The relaxed volume is 1.4% smaller. In the measured cell, the relaxed fractional coordinates put every atom within 0.03 Å of its measured place."], "notes_on_the_results": {"notes": ["Relaxed LiCa₃OsO₆: space group R-3c, 22 atoms in the primitive cell, 11.99 Å³ per atom, 5.21 g/cm³", "Neighbours: Li has 6 O at 2.21 Å [distorted LiO₆ trigonal prism]. Ca has 8 O at 2.30 to 2.72 Å. Os has 6 O at 1.97 Å [OsO₆ octahedron]. O has 1 Os at 1.97 Å, 1 Li at 2.21 Å and 4 Ca at 2.30 to 2.72 Å. The shortest Li–Os distance is 2.68 Å, Ca–Os 3.11 Å, Li–Ca 3.28 Å and Ca–Ca 3.48 Å.", "Formation energy: −2.374 eV per atom, from bcc Li (space group Im-3m), fcc Ca (space group Fm-3m), hcp Os (space group P6_3/mmc) and O₂ molecules.", "Magnetism: antiferromagnetic, with no net moment. Spins are opposed in all of the Os–Os pairs at 5.36 Å and in all at 5.62 Å. The spins form alternating (101) layers, 3.2 Å apart. The moments within atomic spheres, whose radii are about 0.4 of each atom's shortest bond and so grow with it, are Os ±1.21, O ±0.11 μB.", "This is the lowest state found from seven collinear starts. On the structure relaxed from parallel spins, rougher runs with fewer k-points give the states these energies in meV per Os, by the share of Os–Os pairs that are opposed: this order (all at 5.36 Å, all at 5.63 Å and none at 6.42 Å), −86; all at 5.36 Å, 1/3 at 5.63 Å and 2/3 at 6.42 Å, −62; half at 5.36 Å, half at 5.63 Å and all at 6.42 Å, −56; half at 5.36 Å, half at 5.63 Å and 1/3 at 6.42 Å, −49; parallel, 0. With each relaxed and with the full k-points, this state lies 87 meV per Os below parallel spins. The list leaves out further states, from −39 up.", "Band gap (PBE+D3): 0.81 eV, direct, at the zone-boundary point k = (0.5, 0, 0.5). Here k is in the reciprocal axes of the conventional cell."]}, "run_times": {"this_calculation": ["The learned potential PET-MAD, first guess at the structure, which DFT may not use (22 atoms): 15 s on 4 vCPUs (Intel Xeon).", "PBE+D3 single point, 8 runs: from 9 s (22 atoms, 54 k-points, light settings) to 44 s (22 atoms, 160 k-points, spin-polarised) on 4 vCPUs (Intel Xeon), summing to 3.3 min.", "PBE+D3 single point, 4 runs (spin-polarised): from 8 s to 16 s (both of those: 44 atoms, 32 k-points, light settings) on 16 vCPUs, summing to 44 s.", "PBE+D3 relaxation, 2 runs (22 atoms, 108 k-points, spin-polarised, 5 steps): 12 to 23 s each on 16 vCPUs (Intel Xeon).", "PBE+D3 single point with band energies, 3 runs (22 atoms, 175 k-points, spin-polarised): from 28 s (bands at 101 k-points) to 34 s (bands at 19 k-points) on 16 vCPUs (Intel Xeon), summing to 96 s.", "s-dftd3, D3 dispersion energies at several volumes (22 atoms): 1 s on 4 vCPUs (AMD EPYC).", "Together these used 61 vCPU-minutes."]}}